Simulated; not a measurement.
{"formula": "Mo2GaC", "space_group": "P6_3/mmc", "property": "shifts of the vibrations at Γ with pressure", "method": {"name": "harmonic modes at Γ, from force constants by perturbation theory in r²SCAN, in cells with 2% less and more volume, with the shape and atoms relaxed", "program": "The DFT code, with our own scripts for the modes and their slopes", "known_error": "In our only test on a metal, Sb, the slope was nearly twice the measured one, while in 14 insulators without moments, half of 62 measured slopes, all under 10 cm⁻¹ per GPa, were met within 0.4."}, "notes": ["A Grüneisen parameter is −d ln ν/d ln V, and a slope is that times the frequency over the bulk modulus, both at zero pressure and 0 K.", "In our tests, two codes' Grüneisen parameters differed by up to 0.15 for lines above 170 cm⁻¹, and mostly by up to 0.4 for those from 90 to 150, and none under 90 was compared. For a line near 90 cm⁻¹ that pressure softens fast, they were −5.9 and −4.4.", "In our tests on 20 non-magnetic metals in r²SCAN, 1.5 times the k-points along each axis changed the highest line's Grüneisen parameter by 3% or less in 18, and by 10 and 14% in the other two.", "The k-points can move a metal's low modes far: in our tests a denser mesh raised one by half in one metal, and made a large imaginary one real in another."], "caution": "Some of these results are doubtful; see the notes after them.", "structure": {"cell": {"a": 3.056, "c": 13.09}, "sites": [["Mo", "4f", "1/3", "2/3", 0.5889], ["Ga", "2c", "1/3", "2/3", 0.25], ["C", "2a", 0, 0, 0]], "relaxed_in": "r²SCAN", "starting_structure": "a calculated one from the Materials Project"}, "values": {"highest_mode_slope_cm-1_per_GPa": 5.2, "highest_mode_gruneisen_parameter": 1.71, "least_gruneisen_parameter_of_modes_from_50_cm-1": null, "modes": [{"frequency_cm-1": 80, "symmetry": "E2u", "allowed_in": "neither Raman nor infrared", "gruneisen_parameter": 2.0, "slope_cm-1_per_GPa": 0.8, "kinetic_energy_and_motion": "Mo 95%"}, {"frequency_cm-1": 101, "symmetry": "E2g", "allowed_in": "Raman", "gruneisen_parameter": 1.9, "slope_cm-1_per_GPa": 0.9, "kinetic_energy_and_motion": "Ga 96%"}, {"frequency_cm-1": 112, "symmetry": "B2u", "allowed_in": "neither Raman nor infrared", "gruneisen_parameter": 2.8, "slope_cm-1_per_GPa": 1.6, "kinetic_energy_and_motion": "Mo 95%"}, {"frequency_cm-1": 120, "symmetry": "E1u", "allowed_in": "infrared", "gruneisen_parameter": 2.2, "slope_cm-1_per_GPa": 1.3, "kinetic_energy_and_motion": "Ga 74%, Mo 25%"}, {"frequency_cm-1": 175, "symmetry": "B1g", "allowed_in": "neither Raman nor infrared", "gruneisen_parameter": 0.91, "slope_cm-1_per_GPa": 0.8, "kinetic_energy_and_motion": "Ga 67%, Mo 33%"}, {"frequency_cm-1": 178, "symmetry": "E1g", "allowed_in": "Raman", "gruneisen_parameter": 0.23, "slope_cm-1_per_GPa": 0.2, "kinetic_energy_and_motion": "Mo 100%"}, {"frequency_cm-1": 182, "symmetry": "E2g", "allowed_in": "Raman", "gruneisen_parameter": 0.36, "slope_cm-1_per_GPa": 0.3, "kinetic_energy_and_motion": "Mo 96%"}, {"frequency_cm-1": 243, "symmetry": "A2u", "allowed_in": "infrared", "gruneisen_parameter": 2.43, "slope_cm-1_per_GPa": 2.9, "kinetic_energy_and_motion": "Ga 74%, Mo 25%"}, {"frequency_cm-1": 249, "symmetry": "A1g", "allowed_in": "Raman", "gruneisen_parameter": null, "slope_cm-1_per_GPa": null, "kinetic_energy_and_motion": "Mo 100%"}, {"frequency_cm-1": 275, "symmetry": "B1g", "allowed_in": "neither Raman nor infrared", "gruneisen_parameter": 1.79, "slope_cm-1_per_GPa": 2.4, "kinetic_energy_and_motion": "Mo 67%, Ga 33%"}, {"frequency_cm-1": 573, "symmetry": "E1u", "allowed_in": "infrared", "gruneisen_parameter": 0.43, "slope_cm-1_per_GPa": 1.2, "kinetic_energy_and_motion": "C 95%; stretches Mo–C"}, {"frequency_cm-1": 577, "symmetry": "E2u", "allowed_in": "neither Raman nor infrared", "gruneisen_parameter": 0.44, "slope_cm-1_per_GPa": 1.2, "kinetic_energy_and_motion": "C 95%; stretches Mo–C"}, {"frequency_cm-1": 606, "symmetry": "A2u", "allowed_in": "infrared", "gruneisen_parameter": 1.72, "slope_cm-1_per_GPa": 5.1, "kinetic_energy_and_motion": "C 95%; stretches Mo–C"}, {"frequency_cm-1": 608, "symmetry": "B2u", "allowed_in": "neither Raman nor infrared", "gruneisen_parameter": 1.71, "slope_cm-1_per_GPa": 5.2, "kinetic_energy_and_motion": "C 95%; stretches Mo–C"}], "bulk_modulus_GPa": 202, "percent_change_of_axes_for_1_percent_of_volume": {"a": 0.41, "c": 0.18}}, "ground_state": {"method": "r²SCAN", "program": "dft", "energy_above_hull_meV_per_atom": 46, "magnetic_order": "none"}, "notes_on_the_results": {"notes": ["The line at 249 cm⁻¹ moves too unevenly on the two sides to have a single slope. Squeezing and stretching give Grüneisen parameters of 1.07 and −0.09. Any other figure for such a line is the mean of the two sides', and counts as no value.", "If it's really a metal, free electrons largely hide the infrared lines.", "A separate calculation of its harmonic spectrum, by frozen waves, found no imaginary mode at its own wavevectors."]}, "run_times": {"this_property": ["r²SCAN relaxation in a fixed cell, 5 runs (8 atoms, 1,024 k-points): from 7 s (2 steps) to 14 s (3 steps) on 16 vCPUs (AMD EPYC), summing to 44 s.", "r²SCAN DFPT Γ-point phonons with their ground state, 3 runs (8 atoms, 1,024 k-points): 3.0 to 3.1 min each on 16 vCPUs (AMD EPYC), summing to 9.1 min.", "Together these used 2.6 vCPU-hours."]}}